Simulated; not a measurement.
{"what": "the C 1s, O 1s and Si 2p XPS lines at a defect", "defect": "a vacancy of Si", "place": "0.7 Å into the 4H-SiC from interface 2, 4H-SiC(11-20) under SiO₂", "stack": "SiO₂ on 4H-SiC(11-20)", "series": ["XPS lines: the Si vacancy in a stack of SiO₂ on 4H-SiC(11-20), by its depth at interface 2, 4H-SiC(11-20) under SiO₂"], "model": "The clean cell has 247 atoms and is 10.7 × 10.1 Å in the plane. It repeats 15 Å of 4H-SiC and 11 Å of amorphous SiO₂, with no vacuum. In the plane the 4H-SiC has r²SCAN's lattice constant (a = 3.078 Å). The film is one small, fully bonded network of about 2.2 g/cm³, which stands in for the glass. Interface 1 has seven Si–O, four C–Si and three C–O bonds to the film. Interface 2 has seven Si–O, five C–Si and two C–O bonds to the film. The cell is one of 48 networks that were annealed by switching bonds under a model of springs, with four H atoms on chosen sorts of site. The learned potential PET-MAD relaxed the lowest, and r²SCAN chose among eight for a low energy, a clean gap, a small field in the channel and a usual density. The cell was aged until 47 anneals and pushes with PET-MAD proposed nothing that r²SCAN put 0.01 eV lower. r²SCAN then relaxed its atoms and its period. A real interface has many local structures, and this is only one.", "method": "XPS binding energies by ΔSCF in VASP 6.6.1, with plane waves to 420 eV and PAW potentials, in the screened hybrid HSE06, the meta-GGA r²SCAN and the GGA PBEsol, each self-consistent. A binding energy is the total energy with one core electron taken from one atom, less the ground state's, with the atoms held. The valence electrons relax about the hole. The hole is spherical and has no spin, and the other core electrons are frozen, so there are no multiplets, spin–orbit splittings, satellites or widths. The structures were relaxed beforehand in our DFT code's HSE06. The runs have the one k-point (¼, ¼, ¼). The electron leaves the cell, and the hole's periodic images are removed by this study's own solution of Komsa and Pasquarello's model, with the layers' calculated optical permittivities. That leaves a lone hole at its nearest interface, with the thick layer on each side going on for ever, and with any layer of under 8.5 Å between them as it is. No layer has free carriers. The defect has the lowest form that a search found near its site, from starts that were built by rule or proposed by learned potentials. It's named as it was built, and its bonds show what it became. Only a few of the added and near atoms have a hole. Most near ones were picked for a bond to an added atom or for the largest change of their potential in our DFT code, so they aren't typical. Each charge has the spin that a search for lower electronic states found in our DFT code, and keeps it with the hole. Of the charges that stayed at the defect, those given are up to three that HSE06 has lowest as the Fermi level crosses the gap of 4H-SiC, with the one at its top, and the neutral one of a bare O vacancy. None under −4 was tried, and those over +4 only for some impurities and added protons. The defect's own images are removed by that model too, with static permittivities, and its cell is lined up with the clean stack at the far atoms. The PAW files are C, H, O and Si_GW. VASP's warning from BRMIX comes once, as a charged cell's run starts from neutral atoms' densities, and is harmless there. Where mixing didn't settle, a run went on by direct minimisation, and any error from FEXCP is that first try's.", "known_errors": "Against measurements, this study's HSE06 values (r²SCAN's at metals) were off on average by 0.32 eV (28.4%) in 55 shifts of atoms at interfaces or defects (with the right sign in 50 of the 51 of 0.3 eV or more), 0.33 eV (12.1%) in 16 shifts between layers (with the right sign in 16 of the 16 of 0.3 eV or more) and 0.42 eV (42% of a typical shift of 1 eV) in 38 lines counted from another element's or from a metal's Fermi level. Our marks are 25% with nine right signs in ten for each of the first two groups, and 0.5 eV for the third. By those, the first misses. Without GeO₂'s values, whose miss led us to change Ge's PAW file, the first group was 0.29 eV (26.6%) off, and the first misses. 49 more measured values have no calculated one. A measured peak's assignment to a bonding is itself often inferred, and some were measured on another shell, as Ga's and Ge's 3d. Of the shifts in the first two groups, O's 12 were 0.50 eV (32.1%) off; Si's 36 were 0.20 eV (10.8%) off. As a test of the frozen core, HSE06's shifts between gas molecules were set against all-electron ΔSCF in PySCF: C 1s was, on average over 6 shifts, 0.09 eV (2%) off, mostly too large; O 1s was, on average over 15 shifts, 0.02 eV (1%) off; Si 2p was, on average over 5 shifts, 0.26 eV (12%) too large. In r²SCAN, a cell of twice the area moved six shifts in three clean stacks by up to 0.04 eV (4% of a shift of 1 eV), and a 4 × 4 mesh of k-points by up to 0.01. A shift between two layers includes this model's interface dipole. Its error can only be judged from the band offsets, which have the functional's own error too. Over this study's defects the size checks average 0.02, 0.03 and 0.07 eV at charges 0, ±1 and ±2 (about 9, 3 and 6% of the initial-state changes), though far-reaching forms have none. At ±3 and ±4, where few have one, the correction for the defect's images averages 0.4 eV (25%). No higher charge has one, so those are the least sure. ", "notes": ["With the defect in charge +2, a neighbouring C has moved into the vacant site; C14 lies 2.4 Å from its own site in the clean stack; C14 has moved onto the site of Si13; 4 bonds beyond the defect's own atoms have formed or broken, so the changes include a rearrangement of the stack.", "With the defect in charge +1, a neighbouring C has moved into the vacant site; C14 lies 2.3 Å from its own site in the clean stack; C14 has moved onto the site of Si13; 4 bonds beyond the defect's own atoms have formed or broken, so the changes include a rearrangement of the stack.", "With the defect in charge −2, a neighbouring C has moved into the vacant site; C14 lies 1.7 Å from its own site in the clean stack; Si15 lies 2.8 Å from its own site in the clean stack; C14 has moved onto the site of Si13; in a cell of twice the area, where it may have relaxed to another form, the potential at these atoms differs by up to 0.38 eV in our DFT code's HSE06.", "An unpaired electron splits the lines of the atoms that it lies on, and the values are of the mean.", "No value is given where it wasn't run, as r²SCAN's hole had drawn electrons into an empty level. That is so in HSE06 for C14 in charge +2 and C14 in charge +1.", "No value is given where the hole pulls an empty level under the filled ones, and draws electrons into it, which sudden photoemission need not do. That is so in r²SCAN and PBEsol for C14 in charge +2, O226 in charge +2 and C14 in charge +1.", "No value is given where a run didn't converge or gave no result. That is so in HSE06 for O226 in charge +2.", "No value is given where the far atoms' levels don't move as a lone hole would move them, so that its images can't be removed. That is so in PBEsol for Si15 in charge +2."], "conventions": "A shift is positive where the binding energy is higher, and counts from a layer's mean line in the clean stack: C 1s and Si 2p from that of the 4H-SiC and O 1s from that of the amorphous SiO₂. A mean line is that of the layer's regular inner atoms, with their mean initial state and the mean screening of up to three of them. A shift's initial-state part is that of the core's Kohn–Sham level in the ground state, and its final-state part is the rest, which comes from how the hole is screened. Each binding energy is calculated as a difference from the same line in a gas, and put on an absolute scale by the measured C 1s at 290.91 eV in CH₄ (as given in Huang, J. Chem. Theory Comput., 20, 7990, 2024), O 1s at 539.9 eV in H₂O (as given in Huang, J. Chem. Theory Comput., 20, 7990, 2024) and Si 2p at 107.3 eV in SiH₄ (as given in Ozaki, arXiv:1607.05544, 2016). A shift uses no measured value. The valence edge of 4H-SiC is its bulk's, at the layer's middle in the clean stack, in each functional's own bands, and a crystal's includes spin–orbit coupling. Its distance from this cell's last filled level is our DFT code's, with r²SCAN's for PBEsol. A measurement from the Fermi level is higher by that level's height over the edge. An IAO charge is an atom's charge in our DFT code's intrinsic atomic orbitals, in HSE06, without the hole. Atoms keep their numbers in the clean stack. A depth counts from the plane that divides two layers, which an interface's own atoms can lie on either side of. Both interfaces are 4H-SiC(11-20) under SiO₂. Added atoms follow the last. A change is an atom's binding energy with the defect, less its own in the clean stack. Places in Å count from the defect's centre, with z across the layers. A size check is what a cell of twice the area, relaxed again, would add to a line's initial-state part, going by the potential at that atom in our DFT code's HSE06. The values don't include it.", "mean_lines_of_the_clean_stack": [{"line": "Si 2p", "layer": "4H-SiC", "inner_atoms": 48, "of_which_a_hole_counts_in_the_mean": 1, "shift_eV": "the zero", "Si 2p binding energy from the valence edge of 4H-SiC, eV": {"HSE06": 99.23, "r²SCAN": 99.61, "PBEsol": 99.81}, "standard_deviation_of_their_initial_state_shifts_in_PBEsol_eV": 0.04, "slope_of_the_layer's_initial_state_shifts_along_z_in_PBEsol_eV_per_nm": -0.04, "part of the line that is screening by the other layers, in the continuum model, eV": 0.04}, {"line": "C 1s", "layer": "4H-SiC", "inner_atoms": 48, "of_which_a_hole_counts_in_the_mean": 1, "shift_eV": "the zero", "C 1s binding energy from the valence edge of 4H-SiC, eV": {"HSE06": 281.5, "r²SCAN": 281.83, "PBEsol": 282.27}, "standard_deviation_of_their_initial_state_shifts_in_PBEsol_eV": 0.05, "slope_of_the_layer's_initial_state_shifts_along_z_in_PBEsol_eV_per_nm": -0.04, "part of the line that is screening by the other layers, in the continuum model, eV": 0.04}, {"line": "Si 2p", "layer": "amorphous SiO₂", "inner_atoms": 14, "of_which_a_hole_counts_in_the_mean": 3, "shift_eV": {"HSE06": 2.46, "r²SCAN": 2.53, "PBEsol": 2.36}, "Si 2p binding energy from the valence edge of 4H-SiC, eV": {"HSE06": 101.69, "r²SCAN": 102.14, "PBEsol": 102.17}, "standard_deviation_of_their_initial_state_shifts_in_PBEsol_eV": 0.17, "slope_of_the_layer's_initial_state_shifts_along_z_in_PBEsol_eV_per_nm": -0.17, "part of the line that is screening by the other layers, in the continuum model, eV": -0.17}, {"line": "O 1s", "layer": "amorphous SiO₂", "inner_atoms": 26, "of_which_a_hole_counts_in_the_mean": 3, "shift_eV": "the zero", "O 1s binding energy from the valence edge of 4H-SiC, eV": {"HSE06": 530.8, "r²SCAN": 531.32, "PBEsol": 531.57}, "standard_deviation_of_their_initial_state_shifts_in_PBEsol_eV": 0.13, "slope_of_the_layer's_initial_state_shifts_along_z_in_PBEsol_eV_per_nm": -0.17, "part of the line that is screening by the other layers, in the continuum model, eV": -0.19}], "the_same_atoms_in_the_clean_stack": [{"atom": "C14", "place": "0.6 Å into the 4H-SiC from interface 2", "bonds_angstrom": {"O214": 1.449, "Si15": 1.87, "Si13": 1.901, "Si27": 1.956}, "iao_charge": -0.57, "C 1s shift, eV": {"HSE06": 1.83, "r²SCAN": 1.83, "PBEsol": 1.75}, "parts_of_PBEsol's_shift_eV": {"initial_state": 1.48, "final_state": 0.27}}, {"atom": "O226", "place": "0.6 Å into the amorphous SiO₂ from interface 2", "bonds_angstrom": {"Si180": 1.651, "Si13": 1.683}, "bond_angles_degrees": [122], "iao_charge": -0.88, "O 1s shift, eV": {"HSE06": -0.49, "r²SCAN": -0.49, "PBEsol": -0.55}, "parts_of_PBEsol's_shift_eV": {"initial_state": 0.47, "final_state": -1.02}}, {"atom": "Si15", "place": "0.7 Å into the 4H-SiC from interface 2", "bonds_angstrom": {"O235": 1.634, "C32": 1.867, "C14": 1.87, "C16": 1.914}, "iao_charge": 1.26, "Si 2p shift, eV": {"HSE06": 0.56, "r²SCAN": 0.57, "PBEsol": 0.52}, "parts_of_PBEsol's_shift_eV": {"initial_state": 0.22, "final_state": 0.3}}], "with_the_defect": [{"charge": "+2", "net_spin_moment_mu_B": 0, "Fermi levels at which our DFT code's HSE06 has it lowest of the charges that stayed at the defect, in eV over the valence edge of 4H-SiC where that layer comes nearest, in a gap of 3.13 eV": [0.0, 1.23], "place": "0.7 Å into the 4H-SiC from interface 2", "new_bonds_angstrom": {"C4–C14": 1.48, "C14–C24": 1.5, "C14–O226": 1.34, "Si15–O214": 1.64, "Si27–O214": 1.67, "Si178–O235": 1.84}, "broken_bonds_angstrom": {"C14–Si15": 3.69, "C14–Si27": 3.58, "C14–O214": 2.83, "Si178–O214": 3.42}, "atoms_with_a_hole": [{"atom": "C14", "which": "0.5 Å from the defect's centre", "place": "0.8 Å into the 4H-SiC from interface 2", "bonds_angstrom": {"O226": 1.344, "C4": 1.479, "C24": 1.495}, "bond_angles_degrees": [113, 117, 128], "iao_charge": 0.42, "size_check_eV": -0.1}, {"atom": "O226", "which": "1.4 Å from the defect's centre", "place": "0.3 Å into the amorphous SiO₂ from interface 2", "bonds_angstrom": {"C14": 1.344, "Si180": 1.73}, "bond_angles_degrees": [117], "iao_charge": -0.55, "size_check_eV": -0.08}, {"atom": "Si15", "which": "3.2 Å from the defect's centre", "place": "0.7 Å into the 4H-SiC from interface 2", "bonds_angstrom": {"O214": 1.642, "O235": 1.767, "C32": 1.861, "C16": 1.878}, "iao_charge": 1.41, "Si 2p shift, eV": {"HSE06": 2.7, "r²SCAN": 2.67}, "change_eV": {"HSE06": 2.14, "r²SCAN": 2.1}, "size_check_eV": -0.01}], "near_atoms_angstrom": {"C14": [-0.18, -0.47, 0.14], "O226": [0.42, -0.8, -1.02], "C24": [0.68, -0.46, 1.36], "C4": [-1.66, -0.49, 0.06], "O214": [-0.01, 2.35, 0.27], "Si180": [0.84, -2.46, -1.24], "Si31": [2.58, 0.19, 1.47], "O235": [1.82, 1.88, -1.45], "Si23": [0.81, -2.42, 1.63], "Si3": [-1.83, -2.47, 0.08], "Si45": [-0.09, 0.16, 3.07], "C10": [-0.1, -3.08, 0.17], "Si182": [-2.74, 0.19, -1.44], "Si25": [-2.67, 0.15, 1.6], "Si15": [1.56, 2.78, 0.04], "Si27": [-0.96, 2.71, 1.59], "C32": [2.56, 2.07, 1.45]}, "PBEsol's initial-state changes of the near atoms' lines, with no hole, eV": {"C14 1s": 4.05, "O226 1s": 2.33, "C24 1s": 2.13, "C4 1s": 1.99, "O214 1s": 0.81, "Si180 2p": 1.43, "Si31 2p": 1.27, "O235 1s": 3.15, "Si23 2p": 1.2, "Si3 2p": 1.09, "Si45 2p": 0.89, "C10 1s": 0.89, "Si182 2p": 1.26, "Si25 2p": 0.86, "Si15 2p": 1.87, "Si27 2p": 0.96, "C32 1s": 1.23}}, {"charge": "+1", "net_spin_moment_mu_B": 1, "hirshfeld_spins_in_dft's_HSE06": {"C14": 0.56}, "Fermi levels at which our DFT code's HSE06 has it lowest of the charges that stayed at the defect, in eV over the valence edge of 4H-SiC where that layer comes nearest, in a gap of 3.13 eV": [1.24, 2.3], "place": "0.7 Å into the 4H-SiC from interface 2", "new_bonds_angstrom": {"C4–C14": 1.54, "C14–C24": 1.56, "C14–O226": 1.42, "Si15–O214": 1.63, "Si27–O214": 1.66, "Si178–O235": 1.82}, "broken_bonds_angstrom": {"C14–Si15": 3.6, "C14–Si27": 3.52, "C14–O214": 2.78, "Si178–O214": 3.39}, "atoms_with_a_hole": [{"atom": "C14", "which": "0.4 Å from the defect's centre", "place": "0.8 Å into the 4H-SiC from interface 2", "bonds_angstrom": {"O226": 1.416, "C4": 1.535, "C24": 1.558}, "bond_angles_degrees": [111, 116, 125], "iao_charge": 0.17, "size_check_eV": -0.08}, {"atom": "O226", "which": "1.4 Å from the defect's centre", "place": "0.4 Å into the amorphous SiO₂ from interface 2", "bonds_angstrom": {"C14": 1.416, "Si180": 1.675}, "bond_angles_degrees": [116], "iao_charge": -0.62, "O 1s shift, eV": {"HSE06": 0.37, "r²SCAN": 0.33, "PBEsol": 0.28}, "parts_of_PBEsol's_shift_eV": {"initial_state": 1.49, "final_state": -1.21}, "change_eV": {"HSE06": 0.86, "r²SCAN": 0.81, "PBEsol": 0.82}, "parts_of_PBEsol's_change_eV": {"initial_state": 1.02, "final_state": -0.2}, "size_check_eV": -0.07}, {"atom": "Si15", "which": "3.2 Å from the defect's centre", "place": "0.7 Å into the 4H-SiC from interface 2", "bonds_angstrom": {"O214": 1.633, "O235": 1.77, "C32": 1.864, "C16": 1.876}, "iao_charge": 1.41, "Si 2p shift, eV": {"HSE06": 2.23, "r²SCAN": 2.22, "PBEsol": 2.03}, "parts_of_PBEsol's_shift_eV": {"initial_state": 1.64, "final_state": 0.39}, "change_eV": {"HSE06": 1.67, "r²SCAN": 1.65, "PBEsol": 1.51}, "parts_of_PBEsol's_change_eV": {"initial_state": 1.41, "final_state": 0.1}, "size_check_eV": 0.05}], "near_atoms_angstrom": {"C14": [-0.16, -0.36, 0.09], "O226": [0.46, -0.78, -1.11], "C24": [0.71, -0.49, 1.38], "C4": [-1.69, -0.52, 0.03], "O214": [-0.01, 2.41, 0.27], "Si180": [0.83, -2.41, -1.22], "Si31": [2.55, 0.19, 1.48], "O235": [1.82, 1.9, -1.45], "Si23": [0.81, -2.39, 1.65], "Si3": [-1.84, -2.42, 0.08], "Si45": [-0.07, 0.14, 3.04], "C10": [-0.1, -3.06, 0.19], "Si25": [-2.66, 0.13, 1.57], "Si182": [-2.75, 0.19, -1.42], "Si15": [1.56, 2.8, 0.05], "Si27": [-0.96, 2.72, 1.59], "C32": [2.56, 2.08, 1.45]}, "PBEsol's initial-state changes of the near atoms' lines, with no hole, eV": {"C14 1s": 1.79, "O226 1s": 1.02, "C24 1s": 1.23, "C4 1s": 1.07, "O214 1s": 0.27, "Si180 2p": 0.47, "Si31 2p": 0.66, "O235 1s": 2.7, "Si23 2p": 0.34, "Si3 2p": 0.25, "Si45 2p": 0.41, "C10 1s": 0.15, "Si25 2p": 0.38, "Si182 2p": 0.59, "Si15 2p": 1.41, "Si27 2p": 0.53, "C32 1s": 0.79}}, {"charge": "−2", "net_spin_moment_mu_B": 0, "Fermi levels at which our DFT code's HSE06 has it lowest of the charges that stayed at the defect, in eV over the valence edge of 4H-SiC where that layer comes nearest, in a gap of 3.13 eV": [2.66, 3.13], "place": "0.7 Å into the 4H-SiC from interface 2", "new_bonds_angstrom": {"C4–C14": 1.65, "C14–C24": 1.63, "Si15–O214": 1.62, "Si15–O226": 1.65}, "broken_bonds_angstrom": {"C14–Si27": 2.36, "C14–O214": 2.89, "Si15–C16": 4.58, "Si15–C32": 3.84}, "atoms_with_a_hole": [{"atom": "C14", "which": "0.7 Å from the defect's centre", "place": "1.2 Å into the 4H-SiC from interface 2", "bonds_angstrom": {"C24": 1.635, "C4": 1.648, "Si15": 1.82}, "bond_angles_degrees": [101, 109, 119], "iao_charge": -0.47, "C 1s shift, eV": {"HSE06": 0.72, "r²SCAN": 0.68, "PBEsol": 0.7}, "parts_of_PBEsol's_shift_eV": {"initial_state": 0.9, "final_state": -0.2}, "change_eV": {"HSE06": -1.1, "r²SCAN": -1.15, "PBEsol": -1.06}, "parts_of_PBEsol's_change_eV": {"initial_state": -0.58, "final_state": -0.48}, "size_check_eV": 0.07}, {"atom": "O226", "which": "2.1 Å from the defect's centre", "place": "1.1 Å into the amorphous SiO₂ from interface 2", "bonds_angstrom": {"Si180": 1.643, "Si15": 1.646}, "bond_angles_degrees": [139], "iao_charge": -0.9, "O 1s shift, eV": {"HSE06": -1.46, "r²SCAN": -1.43, "PBEsol": -1.4}, "parts_of_PBEsol's_shift_eV": {"initial_state": -0.63, "final_state": -0.77}, "change_eV": {"HSE06": -0.97, "r²SCAN": -0.94, "PBEsol": -0.85}, "parts_of_PBEsol's_change_eV": {"initial_state": -1.1, "final_state": 0.25}, "size_check_eV": 0.38}, {"atom": "Si15", "which": "1.3 Å from the defect's centre", "place": "0.4 Å into the amorphous SiO₂ from interface 2", "bonds_angstrom": {"O235": 1.611, "O214": 1.624, "O226": 1.646, "C14": 1.82}, "iao_charge": 1.63, "Si 2p shift, eV": {"HSE06": 0.41, "r²SCAN": 0.48, "PBEsol": 0.42}, "parts_of_PBEsol's_shift_eV": {"initial_state": -0.42, "final_state": 0.84}, "change_eV": {"HSE06": -0.15, "r²SCAN": -0.09, "PBEsol": -0.1}, "parts_of_PBEsol's_change_eV": {"initial_state": -0.64, "final_state": 0.54}, "size_check_eV": 0.11}], "near_atoms_angstrom": {"C14": [-0.28, 0.34, 0.52], "Si15": [0.48, 0.51, -1.12], "C4": [-1.69, -0.42, 0.13], "C24": [0.77, -0.42, 1.52], "O226": [0.5, -1.0, -1.78], "O235": [1.95, 1.18, -1.15], "O214": [-0.27, 1.56, -2.1], "Si3": [-1.73, -2.37, 0.08], "Si23": [0.86, -2.35, 1.59], "Si27": [-0.88, 2.37, 1.58], "C10": [-0.04, -3.02, 0.12], "Si180": [0.95, -2.52, -1.36], "Si182": [-2.76, 0.2, -1.34], "Si31": [2.64, 0.2, 1.56], "Si25": [-2.67, 0.09, 1.65], "Si45": [0.02, 0.09, 3.16], "C36": [-1.75, -0.53, 3.16]}, "PBEsol's initial-state changes of the near atoms' lines, with no hole, eV": {"C14 1s": -0.58, "Si15 2p": -0.64, "C4 1s": 0.07, "C24 1s": -0.09, "O226 1s": -1.1, "O235 1s": -1.0, "O214 1s": -1.38, "Si3 2p": -0.73, "Si23 2p": -0.74, "Si27 2p": -0.32, "C10 1s": -0.98, "Si180 2p": -1.14, "Si182 2p": -0.54, "Si31 2p": -1.21, "Si25 2p": -0.88, "Si45 2p": -0.94, "C36 1s": -0.74}}], "agreement_of_the_functionals_on_the_changes": {"margin": 0.1, "all methods": {"on_each_atom's_sign": {"agree": 5, "disagree": 0, "too_close_to_tell": 1}, "on_each_pair's_order": {"agree": 15, "disagree": 0}}, "r²SCAN against HSE06": {"on_each_atom's_sign": {"agree": 5, "disagree": 0, "too_close_to_tell": 1}, "on_each_pair's_order": {"agree": 15, "disagree": 0}, "mean_difference": -0.0117, "mean_absolute_difference_as_percent_of_the_mean_size": 3.6, "mean_absolute_difference_in_changes_between_atoms_as_percent_of_their_mean_size": 3.2}, "PBEsol against HSE06": {"on_each_atom's_sign": {"agree": 4, "disagree": 0, "too_close_to_tell": 1}, "on_each_pair's_order": {"agree": 10, "disagree": 0}, "mean_difference": 0.002, "mean_absolute_difference_as_percent_of_the_mean_size": 8.6, "mean_absolute_difference_in_changes_between_atoms_as_percent_of_their_mean_size": 8.8}}, "median minutes for one hole on 32 CPUs, with each functional starting from the last one's orbitals": {"PBEsol": 2.6, "r²SCAN": 3.5, "HSE06": 14.4}, "run_times": ["single points of the ground state in VASP, in PBEsol, then r²SCAN, then HSE06, 4 runs (246 to 247 atoms): 1,082 to 2,646 s each on 32 vCPUs (AMD EPYC).", "single points with a core hole in VASP, in PBEsol, then r²SCAN, then HSE06, 18 runs (246 to 247 atoms): 844 to 4,861 s each on 32 vCPUs (AMD EPYC, Intel Xeon).", "single points with a core hole in VASP, in PBEsol, then r²SCAN, 2 runs (246 atoms): 614 to 1,331 s each on 32 vCPUs (AMD EPYC)."]}